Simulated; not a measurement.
{"formula": "AgCrTiS4", "space_group": "I2_12_12_1", "property": "band gap and magnetic moments under pressure", "method": {"name": "r²SCAN, from cells of slightly less and more volume with the shape and atoms relaxed, at 0 K", "program": "dft", "known_error": "In our tests of r²SCAN on nine mostly stiff crystals without moments, the gap's dE/d ln V was on average 1.0 eV from the measured one and its dE/dP 7 meV per GPa, though a soft crystal's error per GPa can be many times that, and those tests say nothing of a magnet's slopes."}, "notes": ["The remaining notes are on the crystal's structure and ground state.", "r²SCAN can choose the wrong magnetic order, or give one to a crystal that really has none."], "caution": "The crystal's structure or ground state is in some doubt; see the notes after the results.", "values": {"gap_slope_with_pressure_meV_per_GPa": -29.2, "gap_slope_with_log_volume_eV": 2.49, "least_direct_gap_slope_with_log_volume_eV": 2.49, "log_moment_slope_with_log_volume": 0.43, "hydrostatic_bulk_modulus_GPa": 85.3}, "structure": {"cell": {"a": 7.219, "b": 7.321, "c": 10.19}, "sites": [["Ag", "4c", 0, 0.25, 0.1274], ["Cr", "4a", 0.4984, 0, 0.25], ["Ti", "4b", 0.25, 0.7665, 0], ["S", "8d", 0.0031, 0.4764, 0.5114], ["S", "8d", 0.2201, 0.2516, 0.7376]], "relaxed_in": "r²SCAN", "starting_structure": "a calculated one from the Materials Project"}, "ground_state": {"method": "r²SCAN", "program": "dft", "energy_above_hull_meV_per_atom": 4, "band_gap_eV": 0.19, "magnetic_order": "antiferromagnetic"}, "notes_on_the_results": {"notes": ["With 1% less and more volume (steps of 0.01 in ln V), and the shape and atoms relaxed, in the same magnetic order, the pressure changes by +0.87 and −0.83 GPa, which is a bulk modulus of 85.3 GPa. Each 1% of volume changes a by 0.34%, b by 0.30% and c by 0.36%.", "The r²SCAN gap changes by −25 meV when squeezed and by +25 meV when stretched, so dE/d ln V is 2.49 eV and dE/dP is −29.2 meV per GPa.", "The gap stays direct, so the least direct gap has nearly the same slope.", "The integral of the spin density's size, which is 0.50 μB per atom, changes by −0.42% when squeezed and by +0.43% when stretched, so d ln m/d ln V is 0.43.", "The remaining notes are on the crystal's structure and ground state.", "Calculated moments can open a gap as narrow as this crystal's in one that is really a metal, as r²SCAN's do in TaSe₂, though a real gap may also be wider."]}, "run_times": {"this_property": ["r²SCAN relaxation in a fixed cell, 8 runs (28 atoms, 72 k-points, spin-polarised): from 51 s (1 step) to 2.7 min (4 steps) on 16 vCPUs, summing to 14 min.", "r²SCAN single point with band energies, 3 runs (28 atoms, 72 k-points, bands at 70 k-points, spin-polarised): 1.7 to 1.9 min each on 16 vCPUs (AMD EPYC), summing to 5.3 min.", "Together these used 5.1 vCPU-hours."]}}